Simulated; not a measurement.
{"formula": "Hf3Ge", "space_group": "I-4", "property": "plasma frequency and Fermi velocity", "method": {"name": "r²SCAN", "program": "The DFT code and BoltzTraP2 26.3.1", "known_error": "In our tests on 28 metals, its plasma frequencies missed the measured ones by 13% in the median and were mostly too high, most of all in the magnets Fe and FeSn, at 1.7 and 2.6 times the measured."}, "notes": ["BoltzTraP2 interpolated the bands from 294 irreducible k-points. The sums over the Fermi surface are at 300 K, without spin–orbit coupling. The plasma frequency is Drude's, unscreened. All electrons are taken to have one mean free path λ, which isn't calculated. Correlations that make electrons heavier are left out."], "values": {"plasma_frequency_eV": 1.85, "rms_fermi_velocity_1e5_m_per_s": 1.86, "resistivity_times_mean_free_path_1e-16_ohm_m2": 28.6, "lowest_plasma_frequency_eV": 1.55, "highest_plasma_frequency_eV": 2.33, "resistivity_times_mean_free_path_along_best_axis_1e-16_ohm_m2": 18.7, "resistivity_times_mean_free_path_along_worst_axis_1e-16_ohm_m2": 38.9}, "structure": {"cell": {"a": 10.942, "c": 5.434}, "sites": [["Hf", "8g", 0.0289, 0.1409, 0.23], ["Hf", "8g", 0.0843, 0.6075, 0.0291], ["Hf", "8g", 0.1816, 0.7148, 0.5028], ["Ge", "8g", 0.0393, 0.2052, 0.7225]], "relaxed_in": "r²SCAN", "starting_structure": "a calculated one from the Alexandria database"}, "ground_state": {"method": "r²SCAN", "program": "dft", "energy_above_hull_meV_per_atom": 23, "magnetic_order": "none"}, "notes_on_the_results": {"notes": ["The plasma frequency is 1.55 eV in the ab plane and 2.33 along c, with a root mean square of 1.85. On their own k-mesh, these sums have 0.77 states per eV and atom at the Fermi level.", "The resistivity times λ is 38.9 × 10⁻¹⁶ Ω m² in the ab plane and 18.7 along c, with a harmonic mean of 28.6."]}, "run_times": {"this_property": ["r²SCAN single point with band energies, 5 runs (16 atoms, 160 k-points): from 29 s (bands at 50 k-points) to 2.8 min (bands at 320 k-points) on 16 vCPUs, summing to 7.8 min.", "BoltzTraP2, band interpolation and Boltzmann transport, 3 runs (16 atoms, 8 bands): from 3 s (50 irreducible k-points) to 3 s (294 irreducible k-points) on 4 vCPUs (Intel Xeon), summing to 9 s.", "Together these used 2.1 vCPU-hours."]}}